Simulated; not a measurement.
{"formula": "RbTlGeSe2S", "space_group": "C2/m", "property": "effective masses", "method": {"name": "r²SCAN+rVV10 without spin–orbit coupling or phonons, as the bare bands' conductivity masses, averaged over each edge's carriers at 300 K", "program": "The DFT code and BoltzTraP2 26.3.1", "known_error": "In our tests against HSE06 with spin–orbit coupling, r²SCAN's mean masses were 8% off for the electrons of 12 semiconductors and 13% off for the holes of nine, which were mostly too light."}, "notes": ["A carrier's mass is the harmonic mean over directions.", "The distance to the next band is the least at one k-point, among the states within 0.1 eV of the edge.", "Spin–orbit coupling on its heavy atoms can change the masses markedly.", "Coordinates of k are in the reciprocal axes of the conventional cell.", "The remaining notes are on the crystal's structure and ground state.", "The gap in r²SCAN+rVV10 is typically 20 to 30% too narrow, by our tests."], "values": {"electron_mass_mₑ": 1.1, "electron_masses_by_direction_mₑ": {"along b": 0.83, "at 10° from [10−1]": 0.96, "at 10° from [101]": 2.4}, "electron_density_of_states_mass_mₑ": 1.9, "effective_density_of_conduction_states_at_300_K_per_cm3": 6.4e+19, "conduction_bottom_at": "near k = (0, 0, 0.31)", "distance_to_the_next_conduction_band_eV": 0.56, "hole_mass_mₑ": 1.1, "hole_masses_by_direction_mₑ": {"along b": 0.51, "at 4° from a": 1.7, "at 4° from the normal to the ab plane": 5.7}, "hole_density_of_states_mass_mₑ": 2.9, "effective_density_of_valence_states_at_300_K_per_cm3": 1.3e+20, "valence_top_at": "zone-boundary point k = (0.5, 0.5, 0)", "distance_to_the_next_valence_band_eV": 0.05}, "structure": {"cell": {"a": 13.204, "b": 6.858, "c": 9.783, "beta": 124.95}, "sites": [["Rb", "4i", 0.2176, 0, 0.8372], ["Tl", "4i", 0.397, 0, 0.6133], ["Ge", "4i", 0.1129, 0, 0.1852], ["Se", "4i", 0.1021, 0, 0.4118], ["Se", "4i", 0.3119, 0, 0.2507], ["S", "4g", 0, 0.2445, 0]], "relaxed_in": "r²SCAN+rVV10", "starting_structure": "a calculated one from the Open Quantum Materials Database"}, "ground_state": {"method": "r²SCAN+rVV10", "program": "dft", "energy_above_hull_meV_per_atom": 0, "magnetic_order": "none"}, "notes_on_the_results": {"notes": ["The remaining notes are on the crystal's structure and ground state.", "The crystal's relaxation began in space group P-1 with 12 atoms in the primitive cell, and ended within 0.03 Å of the higher symmetry of space group C2/m."]}, "run_times": {"this_property": ["r²SCAN+rVV10 single point with band energies, 5 runs (12 atoms, 36 k-points): from 20 s (bands at 85 k-points) to 38 s (bands at 320 k-points) on 16 vCPUs (Intel Xeon), summing to 2.2 min.", "r²SCAN+rVV10 single point with band energies (12 atoms, 36 k-points, bands at 2 k-points): 16 s on 4 vCPUs (Intel Xeon).", "BoltzTraP2, band interpolation and Boltzmann transport (12 atoms, 3 bands, 604 irreducible k-points): 8 s on 4 vCPUs (AMD EPYC).", "Together these used 37 vCPU-minutes."]}}